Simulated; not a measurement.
{"series": "The Pt–Sb system: Hall coefficients", "what_changes": "the structure, and the share of Sb where the formulas differ", "about": "These values are gathered from the members' own records, and the series may have further members that aren't given here. A pair of members is compared in the methods that have both. The methods disagree on it if two put it in opposite orders, each by more than any stated margin, and it's otherwise too close to tell if one is within that margin. Signs are counted likewise. A percentage is null where the mean size is within the margin. Agreement between methods doesn't show that they're right.", "quantities": [{"quantity": "the mean weak-field Hall coefficient at 295 K, for equal mean free paths, in 1e-10 m³/C", "methods_and_checks": ["Plane-wave PAW DFT, on perfect crystals at zero pressure, some of which may really be disordered, or stable only at another pressure or temperature. The main method is r²SCAN. Every method takes the main one's 0 K lattice. The transport is semiclassical, and the scattering isn't calculated: all states are assumed to have equal paths. The mean is a third of the Hall tensor's trace, and is negative for electrons. Our Hall coefficients missed their lab check, which was fixed beforehand for equal paths. In 15 nonmagnetic compounds at room temperature, two of them silicides and none an aluminide, the main method's differed from the measured ones by a median 59%, with one sign wrong, and 5 of 14 elements' signs were wrong too. For equal times the compounds' differed by 57%, with no sign wrong. With the phonons' own scattering they differed by 39%, with no sign wrong, in the 14 that gave a value. Most of the measurements are of films or were read off figures, and three doubtful ones were left out. Other studies of three of our worst misses, which we looked for only afterwards, differ from those used by up to tenfold and lie nearer to ours, so these figures may overstate our errors up to twofold."], "members": [{"member": "Pt3Sb (I4/mmm)", "note": "In r²SCAN its ρλ differs 4.3-fold between directions, so a polycrystal's Hall coefficient can lie far from this mean.", "r²SCAN": 15.0, "PBEsol": 9.22, "LAK": 17.0, "HSE06": 16.3, "r²SCAN with spin–orbit coupling": 7.47}, {"member": "Pt3Sb2 (Ibam)", "note": "The mean Hall coefficient's sign depends on the scattering: r²SCAN's for equal paths is the opposite of that for equal times, and so may be wrong. In r²SCAN its bands' parts of the mean Hall coefficient for equal paths nearly cancel, so unequal scattering could change even its sign.", "r²SCAN": -1.3, "PBEsol": -0.891, "LAK": -1.52, "HSE06": -1.35, "r²SCAN with spin–orbit coupling": -1.32}, {"member": "PtSb (P6_3/mmc)", "note": "In HSE06 the program warned of a possible lower state, with a gap or unpaired spins, though true metals can get that warning too. None was searched for.", "r²SCAN": -1.51, "PBEsol": -1.33, "LAK": -1.56, "HSE06": -1.31, "r²SCAN with spin–orbit coupling": -1.37}, {"member": "PtSb2 (Pa-3)", "note": "In r²SCAN its Fermi surface is small, so a slight shift of its bands or slight doping could change these values greatly. It has a gap, or nearly one, in LAK, HSE06 and r²SCAN with spin–orbit coupling, so it may be no metal. A hybrid's coarse mesh can open a false gap. The mean Hall coefficient's sign depends on the scattering: r²SCAN's for equal paths is the opposite of that for equal times, and so may be wrong. In r²SCAN its bands' parts of the mean Hall coefficient for equal paths nearly cancel, so unequal scattering could change even its sign. There's no value in LAK, HSE06 and r²SCAN with spin–orbit coupling.", "r²SCAN": 358.0, "PBEsol": 84.9}], "agreement": {"margin": 0.05, "all methods": {"on_each_member's_sign": {"agree": 4, "disagree": 0}, "on_each_pair's_order": {"agree": 5, "disagree": 0, "too_close_to_tell": 1}}, "PBEsol against r²SCAN": {"on_each_member's_sign": {"agree": 4, "disagree": 0}, "on_each_pair's_order": {"agree": 6, "disagree": 0}, "mean_difference": -69.6, "mean_absolute_difference_as_percent_of_the_mean_size": 74.4, "mean_absolute_difference_in_changes_between_members_as_percent_of_their_mean_size": 75.5}, "LAK against r²SCAN": {"on_each_member's_sign": {"agree": 3, "disagree": 0}, "on_each_pair's_order": {"agree": 2, "disagree": 0, "too_close_to_tell": 1}, "mean_difference": 0.577, "mean_absolute_difference_as_percent_of_the_mean_size": 12.7, "mean_absolute_difference_in_changes_between_members_as_percent_of_their_mean_size": 13.4}, "HSE06 against r²SCAN": {"on_each_member's_sign": {"agree": 3, "disagree": 0}, "on_each_pair's_order": {"agree": 2, "disagree": 0, "too_close_to_tell": 1}, "mean_difference": 0.483, "mean_absolute_difference_as_percent_of_the_mean_size": 8.7, "mean_absolute_difference_in_changes_between_members_as_percent_of_their_mean_size": 8.2}, "r²SCAN with spin–orbit coupling against r²SCAN": {"on_each_member's_sign": {"agree": 3, "disagree": 0}, "on_each_pair's_order": {"agree": 2, "disagree": 0, "too_close_to_tell": 1}, "mean_difference": -2.47, "mean_absolute_difference_as_percent_of_the_mean_size": 43.2, "mean_absolute_difference_in_changes_between_members_as_percent_of_their_mean_size": 46.5}}}, {"quantity": "the mean weak-field Hall coefficient at 295 K, for equal relaxation times, in 1e-10 m³/C", "methods_and_checks": ["Plane-wave PAW DFT, on perfect crystals at zero pressure, some of which may really be disordered, or stable only at another pressure or temperature. The main method is r²SCAN. Every method takes the main one's 0 K lattice. The transport is semiclassical, and the scattering isn't calculated: all states are assumed to have equal times. The mean is a third of the Hall tensor's trace, and is negative for electrons. Our Hall coefficients missed their lab check, which was fixed beforehand for equal paths. In 15 nonmagnetic compounds at room temperature, two of them silicides and none an aluminide, the main method's differed from the measured ones by a median 59%, with one sign wrong, and 5 of 14 elements' signs were wrong too. For equal times the compounds' differed by 57%, with no sign wrong. With the phonons' own scattering they differed by 39%, with no sign wrong, in the 14 that gave a value. Most of the measurements are of films or were read off figures, and three doubtful ones were left out. Other studies of three of our worst misses, which we looked for only afterwards, differ from those used by up to tenfold and lie nearer to ours, so these figures may overstate our errors up to twofold."], "members": [{"member": "Pt3Sb (I4/mmm)", "note": "In r²SCAN its ρλ differs 4.3-fold between directions, so a polycrystal's Hall coefficient can lie far from this mean.", "r²SCAN": 19.9, "PBEsol": 19.5, "LAK": 19.8, "HSE06": 19.5, "r²SCAN with spin–orbit coupling": 8.7}, {"member": "Pt3Sb2 (Ibam)", "note": "The mean Hall coefficient's sign depends on the scattering: r²SCAN's for equal paths is the opposite of that for equal times, and so may be wrong. In r²SCAN its bands' parts of the mean Hall coefficient for equal paths nearly cancel, so unequal scattering could change even its sign.", "r²SCAN": 1.95, "PBEsol": 2.01, "LAK": 1.99, "HSE06": 1.66, "r²SCAN with spin–orbit coupling": 3.34}, {"member": "PtSb (P6_3/mmc)", "note": "In HSE06 the program warned of a possible lower state, with a gap or unpaired spins, though true metals can get that warning too. None was searched for.", "r²SCAN": -0.632, "PBEsol": -0.702, "LAK": -0.517, "HSE06": -0.483, "r²SCAN with spin–orbit coupling": -0.251}, {"member": "PtSb2 (Pa-3)", "note": "In r²SCAN its Fermi surface is small, so a slight shift of its bands or slight doping could change these values greatly. It has a gap, or nearly one, in LAK, HSE06 and r²SCAN with spin–orbit coupling, so it may be no metal. A hybrid's coarse mesh can open a false gap. The mean Hall coefficient's sign depends on the scattering: r²SCAN's for equal paths is the opposite of that for equal times, and so may be wrong. In r²SCAN its bands' parts of the mean Hall coefficient for equal paths nearly cancel, so unequal scattering could change even its sign. There's no value in LAK, HSE06 and r²SCAN with spin–orbit coupling.", "r²SCAN": -34.6, "PBEsol": -21.7}], "agreement": {"margin": 0.05, "all methods": {"on_each_member's_sign": {"agree": 4, "disagree": 0}, "on_each_pair's_order": {"agree": 6, "disagree": 0}}, "PBEsol against r²SCAN": {"on_each_member's_sign": {"agree": 4, "disagree": 0}, "on_each_pair's_order": {"agree": 6, "disagree": 0}, "mean_difference": 3.12, "mean_absolute_difference_as_percent_of_the_mean_size": 23.5, "mean_absolute_difference_in_changes_between_members_as_percent_of_their_mean_size": 24.1}, "LAK against r²SCAN": {"on_each_member's_sign": {"agree": 3, "disagree": 0}, "on_each_pair's_order": {"agree": 3, "disagree": 0}, "mean_difference": 0.0183, "mean_absolute_difference_as_percent_of_the_mean_size": 1.1, "mean_absolute_difference_in_changes_between_members_as_percent_of_their_mean_size": 1.0}, "HSE06 against r²SCAN": {"on_each_member's_sign": {"agree": 3, "disagree": 0}, "on_each_pair's_order": {"agree": 3, "disagree": 0}, "mean_difference": -0.18, "mean_absolute_difference_as_percent_of_the_mean_size": 3.7, "mean_absolute_difference_in_changes_between_members_as_percent_of_their_mean_size": 2.7}, "r²SCAN with spin–orbit coupling against r²SCAN": {"on_each_member's_sign": {"agree": 3, "disagree": 0}, "on_each_pair's_order": {"agree": 3, "disagree": 0}, "mean_difference": -3.14, "mean_absolute_difference_as_percent_of_the_mean_size": 57.7, "mean_absolute_difference_in_changes_between_members_as_percent_of_their_mean_size": 61.3}}}, {"quantity": "the transverse magnetoresistance at 295 K, in 10 T and for a path of 10 nm, in %", "methods_and_checks": ["Plane-wave PAW DFT, on perfect crystals at zero pressure, some of which may really be disordered, or stable only at another pressure or temperature. The main method is r²SCAN. Every method takes the main one's 0 K lattice. The transport is semiclassical, and the scattering isn't calculated: all states are assumed to have equal paths. It's a mean over three axes at right angles, and has no lab check."], "members": [{"member": "Pt3Sb (I4/mmm)", "r²SCAN": 1.0, "PBEsol": 1.2, "LAK": 0.99, "HSE06": 1.0, "r²SCAN with spin–orbit coupling": 1.2}, {"member": "Pt3Sb2 (Ibam)", "r²SCAN": 2.6, "PBEsol": 2.8, "LAK": 2.2, "HSE06": 2.4, "r²SCAN with spin–orbit coupling": 2.2}, {"member": "PtSb (P6_3/mmc)", "note": "In HSE06 the program warned of a possible lower state, with a gap or unpaired spins, though true metals can get that warning too. None was searched for.", "r²SCAN": 1.7, "PBEsol": 1.6, "LAK": 1.8, "HSE06": 1.7, "r²SCAN with spin–orbit coupling": 1.6}, {"member": "PtSb2 (Pa-3)", "note": "In r²SCAN its Fermi surface is small, so a slight shift of its bands or slight doping could change these values greatly. It has a gap, or nearly one, in LAK, HSE06 and r²SCAN with spin–orbit coupling, so it may be no metal. A hybrid's coarse mesh can open a false gap. There's no value in LAK, HSE06 and r²SCAN with spin–orbit coupling.", "r²SCAN": 12.0, "PBEsol": 7.2}], "agreement": {"margin": 0.01, "all methods": {"on_each_member's_sign": {"agree": 4, "disagree": 0}, "on_each_pair's_order": {"agree": 6, "disagree": 0}}, "PBEsol against r²SCAN": {"on_each_member's_sign": {"agree": 4, "disagree": 0}, "on_each_pair's_order": {"agree": 6, "disagree": 0}, "mean_difference": -1.12, "mean_absolute_difference_as_percent_of_the_mean_size": 30.6, "mean_absolute_difference_in_changes_between_members_as_percent_of_their_mean_size": 45.1}, "LAK against r²SCAN": {"on_each_member's_sign": {"agree": 3, "disagree": 0}, "on_each_pair's_order": {"agree": 3, "disagree": 0}, "mean_difference": -0.103, "mean_absolute_difference_as_percent_of_the_mean_size": 9.6, "mean_absolute_difference_in_changes_between_members_as_percent_of_their_mean_size": 31.2}, "HSE06 against r²SCAN": {"on_each_member's_sign": {"agree": 3, "disagree": 0}, "on_each_pair's_order": {"agree": 3, "disagree": 0}, "mean_difference": -0.0667, "mean_absolute_difference_as_percent_of_the_mean_size": 3.8, "mean_absolute_difference_in_changes_between_members_as_percent_of_their_mean_size": 12.5}, "r²SCAN with spin–orbit coupling against r²SCAN": {"on_each_member's_sign": {"agree": 3, "disagree": 0}, "on_each_pair's_order": {"agree": 3, "disagree": 0}, "mean_difference": -0.1, "mean_absolute_difference_as_percent_of_the_mean_size": 13.2, "mean_absolute_difference_in_changes_between_members_as_percent_of_their_mean_size": 37.5}}}]}